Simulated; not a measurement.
{"formula": "Eu3Sb4S9", "space_group": "Pnma", "property": "relaxed structure and ground state", "method": {"name": "revPBE+D3", "program": "dft", "in_general": "The crystal is relaxed with density functional theory in a plane-wave PAW code, using revPBE+D3, with spin. That is revPBE, a GGA functional, with the D3(BJ) correction for dispersion forces. DFT starts from a learned potential's guess (PET-MAD or PET-OMat) where that lies near the starting structure, and from the starting structure too where the guess goes far. A few collinear magnetic orders are tried wherever a moment survives, and the relaxation keeps the starting symmetry unless such an order lowers it. All this is at 0 K, for perfectly ordered crystals, without zero-point energy, spin–orbit coupling or a Hubbard U.", "caveats": ["The ground state's runs didn't search the filling of the open d or f shell, so a state of lower energy, perhaps with a gap, may have been missed."]}, "notes": ["Eu's 4f electrons are in the valence. Functionals often place such levels poorly, and we haven't tested revPBE+D3 on them."], "structure": {"cell": {"a": 16.002, "b": 3.95, "c": 23.026}, "sites": [["Eu", "4c", 0.0571, 0.25, 0.2336], ["Eu", "4c", 0.1258, 0.25, 0.0554], ["Eu", "4c", 0.3278, 0.25, 0.174], ["Sb", "4c", 0.0913, 0.25, 0.8947], ["Sb", "4c", 0.1598, 0.25, 0.4991], ["Sb", "4c", 0.2531, 0.25, 0.8245], ["Sb", "4c", 0.466, 0.25, 0.9004], ["S", "4c", 0.0374, 0.25, 0.6954], ["S", "4c", 0.1383, 0.25, 0.3491], ["S", "4c", 0.2437, 0.25, 0.5898], ["S", "4c", 0.2528, 0.25, 0.9623], ["S", "4c", 0.2966, 0.25, 0.7224], ["S", "4c", 0.3693, 0.25, 0.3023], ["S", "4c", 0.4383, 0.25, 0.0646], ["S", "4c", 0.439, 0.25, 0.4666], ["S", "4c", 0.4445, 0.25, 0.6375]], "relaxed_in": "revPBE+D3", "starting_structure": "a measured one from the Crystallography Open Database", "before_relaxation": {"space_group": "Pnma", "cell": {"a": 16.495, "b": 4.031, "c": 23.843}, "sites": [["Eu", "4c", 0.057, 0.25, 0.2335], ["Eu", "4c", 0.1222, 0.25, 0.0543], ["Eu", "4c", 0.3259, 0.25, 0.1731], ["Sb", "4c", 0.0879, 0.25, 0.8936], ["Sb", "4c", 0.1681, 0.25, 0.5052], ["Sb", "4c", 0.2542, 0.25, 0.8208], ["Sb", "4c", 0.4714, 0.25, 0.894], ["S", "4c", 0.0394, 0.25, 0.6956], ["S", "4c", 0.1372, 0.25, 0.3486], ["S", "4c", 0.2498, 0.25, 0.59], ["S", "4c", 0.2533, 0.25, 0.9647], ["S", "4c", 0.2971, 0.25, 0.7237], ["S", "4c", 0.3653, 0.25, 0.3006], ["S", "4c", 0.4369, 0.25, 0.0672], ["S", "4c", 0.4384, 0.25, 0.4635], ["S", "4c", 0.4481, 0.25, 0.6381]]}}, "values": {"volume_Å3_per_atom": 22.74, "density_g_per_cm3": 5.62, "formation_energy_eV_per_atom": -1.113, "band_gap_eV": 0.0, "magnetic_order": "ferromagnetic", "net_spin_moment_μB_per_formula_unit": 20.63, "largest_atomic_spin_moment_μB": 6.7}, "measured": ["Measured at an unlisted temperature: a = 16.495 Å, b = 4.031 Å and c = 23.843 Å (Lemoine et al., Acta Crystallographica B 37, 1281, 1981; COD 2107038). The relaxed volume is 8.2% smaller. In the measured cell, the relaxed fractional coordinates put every atom within 0.20 Å of its measured place."], "notes_on_the_results": {"notes": ["Relaxed Eu₃Sb₄S₉: space group Pnma, 64 atoms in the primitive cell, 22.74 Å³ per atom, 5.62 g/cm³", "Neighbours: Eu1, Eu2 and Eu3 have 8 S at 2.95 to 3.12 Å. Sb1 has 6 S (3 at 2.46 to 2.62 and 3 at 2.97 to 3.02 Å) and 1 Sb at 3.05 Å. Sb2 has 5 S (1 at 2.48, 2 at 2.56 and 2 at 2.94 Å) [1 more S at 3.47 Å]. Sb3 has 6 S (5 at 2.45 to 2.83 and 1 at 3.17 Å) and 1 Sb at 3.05 Å. Sb4 has 5 S (1 at 2.49, 2 at 2.63 and 2 at 2.84 Å) [SbS₅ square pyramid]. S1, S3, S5 and S9 have 1 Sb at 2.45 to 2.49 Å and 4 Eu at 2.96 to 3.07 Å. S2 and S7 have 4 Sb at 2.63 to 2.94 Å and 1 Eu at 2.96 to 3.08 Å. S4 has 4 Sb (2 at 2.56, 1 at 3.02 and 1 at 3.17 Å, the nearest two 101° apart) and 1 Eu at 2.95 Å. S6 has 4 Sb (2 at 2.83 and 2 at 2.97 Å) and 2 Eu at 3.03 and 3.12 Å. S8 has 2 Sb at 2.62 Å (98° apart) and 3 Eu at 3.03 Å. The shortest Eu–Sb distance is 3.74 Å and Eu–Eu 3.95 Å.", "DFT ends in this structure both from the starting structure and from a learned potential's guess.", "Formation energy: −1.113 eV per atom, from bcc Eu (space group Im-3m, antiferromagnetic in revPBE+D3), rhombohedral Sb (space group R-3m) and orthorhombic S₈ (space group Fddd).", "Magnetism: undecided, since the lowest states are too close to rank with confidence. One has opposed spins and no net moment, and the results here are for another, which is ferromagnetic, with a net moment of 20.63 μB per formula unit (μ₀M = 0.661 T). The pairs that S bridges at over 140° are Eu–S–Eu at 5.80 Å (151 to 157°) and 6.02 Å (163°). The moments within atomic spheres, whose radii are about 0.4 of each atom's shortest bond and so grow with it, are Eu1 6.70, Eu2 6.70, Eu3 6.69, S1 −0.04, S3 −0.03, S5 −0.03, S9 −0.03 μB.", "This is the lowest state found from 48 collinear starts. On the structure relaxed from parallel spins, rougher runs with fewer k-points give the states these energies in meV per Eu, by the share of pairs that are opposed: parallel, 0; none of Eu1–Eu1 at 3.95 Å, none of Eu2–Eu3 at 4.23 Å, none of Eu1–Eu3 at 4.24 Å, all of Eu2–Eu2 at 5.16 Å, none of Eu2–Eu3 at 5.79 Å, none of Eu1–Eu3 at 5.80 Å and none of Eu1–Eu2 at 5.80 Å, +1.4; none of Eu1–Eu1 at 3.95 Å, none of Eu2–Eu3 at 4.23 Å, half of Eu1–Eu3 at 4.24 Å, half of Eu2–Eu2 at 5.16 Å, none of Eu2–Eu3 at 5.79 Å, half of Eu1–Eu3 at 5.80 Å and none of Eu1–Eu2 at 5.80 Å, +2.3; all of Eu1–Eu1 at 3.95 Å, none of Eu2–Eu3 at 4.23 Å, none of Eu1–Eu3 at 4.24 Å, half of Eu2–Eu2 at 5.16 Å, all of Eu2–Eu3 at 5.79 Å, all of Eu1–Eu3 at 5.80 Å and all of Eu1–Eu2 at 5.80 Å, +11.7. With the full k-points, and relaxed only where that promised a gain, the best other state lies 1.4 meV per Eu higher. The list leaves out further states, from +3.0 up.", "Band gap (revPBE+D3): none, so it is a metal. The density of states at the Fermi level, averaged over about 0.1 eV, is 0.82 per eV per atom. Its spin polarisation is 87%, in favour of the majority spin."]}, "run_times": {"this_calculation": ["The learned potential PET-OMat, first guess at the structure, which DFT may not use (64 atoms): 12 s on 4 vCPUs (AMD EPYC).", "revPBE+D3 single point, 54 runs (spin-polarised): from 33 s (64 atoms, 8 k-points) to 5.2 min (128 atoms, 16 k-points, light settings) on 16 vCPUs, summing to 98 min.", "revPBE+D3 relaxation, 2 runs (64 atoms, spin-polarised): 87 s (10 k-points, 6 steps) and 2.5 min (28 k-points, 8 steps) on 16 vCPUs (AMD EPYC).", "revPBE+D3 single point with band energies (64 atoms, 84 k-points, bands at 54 k-points, spin-polarised): 7.5 min on 16 vCPUs (Intel Xeon).", "s-dftd3, D3 dispersion energies at several volumes (64 atoms): 1 s on 4 vCPUs (Intel Xeon).", "Together these used 29 vCPU-hours."]}}